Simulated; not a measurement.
{"formula": "SrClF", "space_group": "P4/nmm", "property": "spin–orbit splittings at the band edges", "method": {"name": "r²SCAN with spin–orbit coupling", "program": "dft", "known_error": "In our tests on 11 semiconductors with no atom heavier than tellurium, r²SCAN's split-off energies were typically 5% under the measured ones (in Carrier and Wei, arXiv:cond-mat/0403409), while its gaps are usually too narrow, and its spin splittings have had only one test against measurement (Sakano et al., arXiv:1205.3005)."}, "notes": ["The bands, and so the gap, were made self-consistent with spin–orbit coupling, with no atom moved.", "The crystal has an inversion, which with time reversal keeps every level twofold, so no band's spins are split.", "The remaining notes are on the crystal's structure and ground state.", "The gap of a halide in r²SCAN is typically 25 to 35% too narrow, by our tests."], "structure": {"origin_choice": 2, "cell": {"a": 4.124, "c": 6.98}, "sites": [["Sr", "2c", 0.25, 0.25, 0.2002], ["Cl", "2c", 0.25, 0.25, 0.6453], ["F", "2a", 0.75, 0.25, 0]], "relaxed_in": "r²SCAN", "starting_structure": "a measured one from the Crystallography Open Database"}, "values": {"r²SCAN_gap_without_the_coupling_eV": 6.51, "r²SCAN_gap_with_the_coupling_eV": 6.47, "valence_top_at": "Γ", "conduction_bottom_at": "Γ", "valence_split_off_energy_eV": 0.14, "valence_spin_splitting_meV": 0, "valence_spin_splitting_coefficient_α_eV_Å": 0, "conduction_spin_splitting_meV": 0, "conduction_spin_splitting_coefficient_α_eV_Å": 0}, "ground_state": {"method": "r²SCAN", "program": "dft", "energy_above_hull_meV_per_atom": 0, "magnetic_order": "none"}, "notes_on_the_results": {"notes": ["Without the coupling, the valence edge at Γ has three levels within 13 meV. With it, the second pair of levels there lies 7.2 meV lower than the first, and the third 143 meV lower. That fits one threefold level which the crystal field has split, with a split-off energy of 139 meV, though the levels' orbitals weren't examined.", "Without the coupling, the conduction edge isn't a threefold level that lies clear of the other bands, so it gets no split-off energy."]}, "run_times": {"this_property": ["r²SCAN+SOC single point with band energies (6 atoms, 72 k-points, with a search for the band edges over many further k-points): 7 s on 16 vCPUs (AMD EPYC)."]}}